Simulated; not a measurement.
{"formula": "Ca8B3N8", "space_group": "C2/m", "property": "relaxed structure and formation energy", "method": {"name": "r²SCAN", "program": "dft", "known_error": "On compounds other than oxides and halides in our tests, it missed measured formation enthalpies by 0.06 eV per atom and volumes by 1.6% on average. Its competing phases and elements may have used any of our builds. Put on one zero, their energies agreed within 0.13 meV per atom in nine of ten, but about one magnetic run in fifty ended in another state."}, "notes": ["A learned potential took the relaxation's first steps, and DFT finished it. No distortion of lower symmetry was looked for, except any that an order of spins or orbitals brings, so the crystal may be unstable against one.", "The hull is built from a list of measured and predicted phases of these elements, in the same method. Most of those were relaxed by a learned potential and then loosely by DFT, which in a few left the potential's cell as it was.", "The states at the Fermi level are averaged over about 0.1 eV.", "A label such as Ca1 counts that element's sites, in the structure's order.", "The formation energy is relative to fcc Ca, α-rhombohedral B and N₂ molecules.", "Our list of phases has no other structure of this formula, so none was compared.", "r²SCAN can give a metal moments that are too large, or that the real one lacks, and can choose the wrong order."], "caution": "Some of these results are doubtful; see the notes after them.", "values": {"formation_energy_eV_per_atom": -1.175, "energy_above_hull_meV_per_atom": 81, "cohesive_energy_eV_per_atom": 5.05, "band_gap_eV": 0.0, "states_at_fermi_level_per_eV_per_atom": 0.07, "unenhanced_sommerfeld_coefficient_mJ_per_K2_per_mol_of_atoms": 0.17, "density_g_per_cm3": 2.83, "volume_Å3_per_atom": 14.36, "magnetic_order": "ferromagnetic", "kind_of_order_is_decided_in_this_method": false, "net_moment_μB_per_formula_unit": 0.9, "dimensions_of_bonding": 3, "is_polar": false, "nearest_neighbours_Å": {"B–N": 1.36, "Ca–N": 2.31}, "neighbours": {"Ca1": "5 N (4 at 2.34 to 2.50 and 1 at 3.31 Å), 3 B (1 at 3.02 and 2 at 3.13 Å) and 5 Ca (2 at 3.20, 1 at 3.30 and 2 at 3.39 Å) [2 more N at 3.76 Å]", "Ca2": "5 N at 2.31 to 2.53 Å [distorted CaN₅ square pyramid]", "Ca3 and Ca4": "5 N at 2.34 to 2.64 Å", "B1": "2 N at 1.36 Å (180° apart)", "B2": "3 N (1 at 1.49 and 2 at 1.54 Å)", "N1": "1 B at 1.36 Å and 5 Ca (4 at 2.34 to 2.53 and 1 at 3.31 Å)", "N2, N3 and N4": "1 B at 1.49 to 1.54 Å and 5 Ca at 2.31 to 2.64 Å"}, "shortest_distances_of_other_pairs_Å": {"Ca–B": 2.68}, "lowest_mixture_of_other_formulas": [{"formula": "Ca3BN3", "space_group": "P4/mmm", "share_of_atoms": 0.737, "formation_energy_eV_per_atom": -1.268, "structure_is_from": "the Materials Project"}, {"formula": "Ca3B2N4", "space_group": "Cmce", "share_of_atoms": 0.237, "formation_energy_eV_per_atom": -1.361, "structure_is_from": "the Materials Project"}, {"formula": "Ca", "share_of_atoms": 0.026}], "energy_above_that_mixture_meV_per_atom": 81}, "structure": {"cell": {"a": 17.008, "b": 4.892, "c": 6.853, "beta": 106.93}, "sites": [["Ca", "4i", 0.1035, 0, 0.4407], ["Ca", "4i", 0.1749, 0, 0.9818], ["Ca", "4i", 0.3016, 0, 0.6894], ["Ca", "4i", 0.4661, 0, 0.2397], ["B", "2a", 0, 0, 0], ["B", "4i", 0.3119, 0, 0.2974], ["N", "4i", 0.0204, 0, 0.822], ["N", "4i", 0.2267, 0, 0.3327], ["N", "4i", 0.3202, 0, 0.0863], ["N", "4i", 0.3892, 0, 0.4825]], "relaxed_in": "r²SCAN", "before_relaxation": {"source": "a calculated one from the Alexandria database", "space_group": "C2/m", "cell": {"a": 17.175, "b": 4.915, "c": 6.934, "beta": 107.06}, "sites": [["Ca", "4i", 0.104, 0, 0.4359], ["Ca", "4i", 0.1753, 0, 0.9814], ["Ca", "4i", 0.3008, 0, 0.6879], ["Ca", "4i", 0.465, 0, 0.2413], ["B", "2a", 0, 0, 0], ["B", "4i", 0.312, 0, 0.2982], ["N", "4i", 0.0203, 0, 0.8237], ["N", "4i", 0.2273, 0, 0.332], ["N", "4i", 0.3206, 0, 0.0886], ["N", "4i", 0.3889, 0, 0.4829]]}}, "notes_on_the_results": {"notes": ["Through its 5 N, Ca1 shares edges with 7 Ca, and corners with 6 Ca (Ca–N–Ca 73 to 157°) and 5 B. Through their 5 N, Ca2 and Ca3 each share edges with 6 Ca and 1 B, and corners with 8 Ca (Ca–N–Ca 73 to 174°) and 3 B. Through its 5 N, Ca4 shares edges with 7 Ca and 1 B, and corners with 6 Ca (Ca–N–Ca 101 to 174°) and 3 B. Through its 2 N, B1 shares corners with 10 Ca. Through its 3 N, B2 shares edges with 3 Ca, and corners with 9 Ca.", "The magnetic order is undecided, since no order with opposed spins was tried.", "It has no gap, as the valence and conduction bands overlap, by at least 0.43 eV.", "Its bands, in r²SCAN, touch or overlap only slightly, and that functional can close a real gap."]}, "run_times": {"relaxation_and_ground_state": ["The learned potential PET-MAD, first guess at the structure, which DFT may not use (19 atoms): 17 s on 4 vCPUs (AMD EPYC).", "r²SCAN single point (19 atoms, 36 k-points, spin-polarised): 19 s on 4 vCPUs (AMD EPYC).", "r²SCAN single point, 5 runs (19 atoms): from 7 s (200 k-points, light settings) to 29 s (360 k-points, spin-polarised) on 16 vCPUs (AMD EPYC), summing to 81 s.", "r²SCAN relaxation, 2 runs (19 atoms, 160 k-points): 19 s (5 steps) and 29 s (spin-polarised, 6 steps) on 16 vCPUs (AMD EPYC).", "r²SCAN single point with band energies, 3 runs (19 atoms, 360 k-points, spin-polarised): from 27 s (bands at 14 k-points) to 42 s (bands at 241 k-points) on 16 vCPUs (AMD EPYC), summing to 98 s.", "Together these used 63 vCPU-minutes."]}}